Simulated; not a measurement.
{"formula": "Sr2Mg12Ga7", "space_group": "P-3", "property": "plasma frequency and Fermi velocity", "method": {"name": "r²SCAN", "program": "The DFT code and BoltzTraP2 26.3.1", "known_error": "In our tests on 28 metals, its plasma frequencies missed the measured ones by 13% in the median and were mostly too high, most of all in the magnets Fe and FeSn, at 1.7 and 2.6 times the measured."}, "notes": ["BoltzTraP2 interpolated the bands from 4852 irreducible k-points. The sums over the Fermi surface are at 300 K, without spin–orbit coupling. The plasma frequency is Drude's, unscreened. All electrons are taken to have one mean free path λ, which isn't calculated. Correlations that make electrons heavier are left out."], "structure": {"cell": {"a": 11.25, "c": 4.316}, "sites": [["Sr", "2d", "1/3", "2/3", 0.2443], ["Mg", "6g", 0.0483, 0.4308, 0.7488], ["Mg", "6g", 0.1125, 0.2622, 0.2499], ["Ga", "1a", 0, 0, 0], ["Ga", "6g", 0.125, 0.7104, 0.7469]], "relaxed_in": "r²SCAN", "starting_structure": "a calculated one from the Alexandria database"}, "values": {"plasma_frequency_eV": 3.53, "rms_fermi_velocity_1e5_m_per_s": 4.66, "resistivity_times_mean_free_path_1e-16_ohm_m2": 20.2, "lowest_plasma_frequency_eV": 2.76, "highest_plasma_frequency_eV": 4.71, "resistivity_times_mean_free_path_along_best_axis_1e-16_ohm_m2": 12.5, "resistivity_times_mean_free_path_along_worst_axis_1e-16_ohm_m2": 29.1}, "ground_state": {"method": "r²SCAN", "program": "dft", "energy_above_hull_meV_per_atom": 23, "magnetic_order": "none"}, "notes_on_the_results": {"notes": ["The plasma frequency is 2.76 eV in the ab plane and 4.71 along c, with a root mean square of 3.53. On their own k-mesh, these sums have 0.49 states per eV and atom at the Fermi level.", "The resistivity times λ is 29.1 × 10⁻¹⁶ Ω m² in the ab plane and 12.5 along c, with a harmonic mean of 20.2."]}, "run_times": {"this_property": ["r²SCAN single point with band energies, 13 runs (21 atoms, 96 k-points): from 13 s (bands at 34 k-points) to 2.5 min (bands at 1,703 k-points) on 16 vCPUs, summing to 16 min.", "BoltzTraP2, band interpolation and Boltzmann transport, 5 runs (21 atoms, 12 bands): from 3 s (34 irreducible k-points) to 19 s (1,703 irreducible k-points) on 4 vCPUs (AMD EPYC), summing to 34 s.", "BoltzTraP2, band interpolation and Boltzmann transport (21 atoms, 12 bands, 4,852 irreducible k-points): 71 s on 32 vCPUs (Intel Xeon).", "Together these used 4.9 vCPU-hours."]}}